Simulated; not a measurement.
{"formula": "SrMgNiH4", "space_group": "P2_13", "property": "point defect", "of": {"defect": "Mg vacancy"}, "method": {"name": "r²SCAN supercell at one k-point, searched from several starting structures in PBEsol, corrected for its size, and set against HSE06's band edges", "program": "VASP 6.6.1, with our DFT code for the band edges and the permittivity, and pydefect 0.10.1 for the correction"}, "notes": ["Each charge's spin was chosen at a k-point that splits degenerate levels, and in PBEsol unless another came close there, so a higher one may be the true one. Only the nearest neighbours are listed, so longer bonds may be left out.", "The remaining notes are on the crystal's structure and ground state.", "The gap in r²SCAN is typically 20 to 30% too narrow, by our tests."], "caution": "Some of these results are doubtful; see the notes after them.", "structure": {"cell": {"a": 6.873}, "sites": [["Sr", "4a", 0.337, 0.337, 0.337], ["Mg", "4a", 0.652, 0.652, 0.652], ["Ni", "4a", 0.0612, 0.0612, 0.0612], ["H", "4a", 0.9279, 0.9279, 0.9279], ["H", "12b", 0.0398, 0.5816, 0.2337]], "relaxed_in": "r²SCAN", "starting_structure": "a measured one, of the deuterated compound, from the Crystallography Open Database"}, "values": {"stable_charges": null, "transition_levels": null, "formation_energy_with_fermi_level_at_valence_band_top_eV": null, "formation_energy_with_fermi_level_in_mid_gap_eV": null}, "ground_state": {"method": "r²SCAN", "program": "our DFT code", "energy_above_hull_meV_per_atom": 0, "magnetic_order": "none"}, "notes_on_the_results": {"notes": ["Charges from +4 to −2 were calculated, in a supercell of 56 atoms whose images lie 9.7 Å apart. There, at one mean-value k-point, away from Γ, VASP relaxed 20 defect structures with PBEsol, and then, with r²SCAN, the best at each charge that the defect held. A relaxation stops, often at its first step in the second functional, once it is predicted to gain under 4 meV more in the first or 8 meV in the second, and that gain is counted. One that runs out of steps may have up to 50 meV left. The size correction (after Kumagai and Oba) uses a static permittivity of 17.4.", "The band edges are HSE06's, by our DFT code, 2.8 eV apart. Aligned by the mean electrostatic potential, HSE06's valence-band top lies 0.59 eV below r²SCAN's, and its conduction-band bottom 0.10 eV above r²SCAN's, whose gap is 2.11 eV with the supercell's settings. Unless it is said below, a deep level stays put while those edges move, so its depth changes by that edge's shift.", "The defect's levels aren't settled, since at a charge of +4 and +3 the whole cell rearranged. Started from the same rearrangement, the perfect supercell gains nothing that matters in PBEsol, so the rearrangement is the defect's own, and reaches too far for this cell.", "The study goes on without counting those runs of the defect, so none of the numbers below is settled. That leaves no calculated state at a charge of +4 and +3, though one there may be stable. It may lie far lower, so any formation energy below may be far too high, and any charge beyond those that were calculated is a guess. As the Fermi level rises through the gap, the defect's charge goes from +2 to +1, then 0, then −1, then −2. (+2/+1) lies 0.25 eV above the valence-band top and 2.54 eV below the conduction-band bottom. (+1/0) lies 0.46 eV above the valence-band top and 2.34 eV below the conduction-band bottom. (0/−1) lies 1.13 eV above the valence-band top and 1.67 eV below the conduction-band bottom. (−1/−2) lies 1.29 eV above the valence-band top and 1.51 eV below the conduction-band bottom.", "At a charge of 0, with two unpaired electrons and 89% of the atoms' spin on three Ni, its 6 nearest H (at first 2.14 Å away) move about 0.15 Å outwards, and its 3 nearest Ni (at first 2.53 Å away) move about 0.1 Å inwards. At a charge of −1, with one unpaired electron and 80% of the atoms' spin on two Ni, its 6 nearest H (at first 2.14 Å away) move about 0.1 Å outwards, and its 3 nearest Ni (at first 2.53 Å away) move about 0.05 Å outwards. At a charge of +1, with one unpaired electron and 92% of the atoms' spin on three Ni, one H atom nearby moves 1.3 Å, and then has 2 Ni at 1.66 to 1.91 Å. At a charge of +2, one H atom nearby moves 1.2 Å towards the site, and then has 2 Ni at 1.62 to 1.69 Å, while 4 other H atoms move 0.6 to 1.0 Å. At a charge of −2, its 6 nearest H (at first 2.14 Å away) move about 0.1 Å outwards, and its 3 nearest Ni (at first 2.53 Å away) move about 0.1 Å outwards.", "Formation energy, not settled: 2.05 eV with the Fermi level in mid-gap (1.72 eV at the valence-band top and −0.75 eV at the conduction-band bottom), with a chemical potential, counted from the element at 0 K, of −0.08 eV for Mg, in equilibrium with solid SrH₂ from the Materials Project, solid MgNi₂ from the Materials Project and solid Mg₂Ni from the Materials Project. By these energies the crystal can't form from H₂ at 1000 K and 1 bar (−0.71 eV for H), so the growth that needs the least of that gas is taken, whether or not it is the best. Where the energy is below zero, the defect would form until it had moved the Fermi level.", "At a charge of −1 the defect can capture an electron from the conduction-band bottom, which frees 1.51 eV. Its luminescence isn't settled, since its levels aren't, so these numbers are only for information. The atoms then move, by 2.5 amu^½ Å in mass-weighted distance, and give 0.44 eV to phonons, so the emission peaks at 1.06 eV. Of that relaxation, 0.22 eV is the correction for the cell's size, mostly for the ions' polarisation beyond it. The motion and its forces are only those within the cell. By the forces that set off that motion, the phonons' mean energy is 48 meV, and so the Huang–Rhys factor is 9.3. That makes the band 0.34 eV wide at half its height in the cold, and 0.40 eV at 300 K. The two states' parabolas cross 0.64 eV up, which is the classical barrier to capture without light. Any error in HSE06's gap passes into these energies.", "At a charge of +4, +3 and +2 at least one starting structure didn't settle, or rearranged the whole cell, and is left out. That near the valence-band top, and at so high a charge, (+2/+1) may not lie in the gap at all, given the error of the correction for the cell's size.", "These further numbers aren't settled. States at a charge of +4 and +3 aren't counted, since the whole cell rearranged. If they are counted, then by r²SCAN's own states, at +4, +3, +2, +1, 0, −1 and −2, (+3/+1) lies 0.44 eV above the valence-band top, and the uncounted state at a charge of +4 misses being stable by 1.68 eV. A carrier in a wide orbital is counted from its band edge there, and moves with it from r²SCAN to HSE06. The energy of so spread a hole depends on the cell. At its one k-point, the perfect crystal's highest filled level lies 0.07 eV below the valence-band top."], "on_the_method": {"known_error": "This sort of defect wasn't checked systematically, but donors' levels deeper than 0.1 eV were 0.4 eV from measured ones on average, and anion vacancies' 0.6 eV; formation energies were 0.5 eV off for Schottky and Frenkel pairs, nearly all in halides, and a like calculation of neutral oxygen vacancies was 0.8 eV off."}}, "run_times": {"this_property": ["Our DFT code, r²SCAN single point (28 atoms, 32 k-points): 11 s on 4 vCPUs (Intel Xeon).", "Our DFT code, HSE06 single point with band energies (28 atoms, 32 k-points, bands at 1 k-point): 54 s on 16 vCPUs (Intel Xeon).", "Our DFT code, r²SCAN single point with band energies (28 atoms, 54 k-points, bands at 4 k-points): 11 s on 4 vCPUs (Intel Xeon).", "Our DFT code, r²SCAN DFPT Γ-point phonons, permittivity and Born charges with their ground state (28 atoms, 54 k-points, further k-points of its own for the field's response): 38 s on 16 vCPUs (AMD EPYC).", "pydefect, finite-size charge corrections, 24 runs: 1 to 3 s each on 4 vCPUs (AMD EPYC), summing to 59 s.", "Its runs, timed or not, include those on the perfect crystal, and any on an element, but not those behind its hull of competing phases."]}}